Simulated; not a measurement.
{"formula": "InSe3", "space_group": "P1", "property": "lattice thermal conductivity", "of": {"temperature_K": 600}, "method": {"name": "the phonons' Boltzmann equation with three-phonon, four-phonon and isotope scattering, and wave-like tunnelling between branches, on forces from r²SCAN+rVV10", "program": "The DFT code, phono3py 4.13 and FourPhonon 1.3, with our own scripts for the force constants", "known_error": "In our test of r²SCAN+rVV10 near 300 K on 14 crystals of layers or chains, and none of molecules, it was typically a factor of 1.4 from the measured value, and mostly too high."}, "notes": ["The conductivity is a mean over directions, for the perfect lattice as it is at 0 K, whether or not that survives to this temperature.", "The force constants were fitted to the forces in 296 randomly displaced supercells, with Born charges found by perturbation theory with r²SCAN.", "The strongest bonds set the cubic forces' share, which says little of a loosely held atom.", "The carriers' medians are weighted by the heat that each mode carries, and that of the free path needn't be the product of the other two. These medians follow whichever modes still carry the heat, so more scattering can raise them.", "Branches are counted from the lowest at each wavevector.", "The phonons' mesh has 1,309 wavevectors, and a listed mode's share of the heat is that of all its equivalent wavevectors together. The modes nearest Γ also stand for the longer waves that the mesh misses, so their shares, and those of the lowest frequencies, depend on the mesh. The four-phonon rates are sampled at random, so the lifetime and share of a mode that is scattered mostly that way can be far off.", "Tunnelling between branches is in the conductivity, and is left out of the shares of the heat and of the medians.", "An element's sites are numbered in the order in which the structure lists them.", "Wavevectors q are in the reciprocal axes of the conventional cell."], "caution": "Some of these results are doubtful; see the notes after them.", "values": {"conductivity_W_per_m_K": 0.57, "conductivity_by_axis_W_per_m_K": {"a": null, "b": null, "c": null}, "principal_conductivities_W_per_m_K": [null, null, 0.96], "isotopically_pure_conductivity_W_per_m_K": 0.58, "conductivity_in_100_nm_grains_W_per_m_K": 0.52, "frequency_below_which_heat_is_carried_in_100_nm_grains_cm-1": {"50%": 29, "90%": 77}, "percent_of_heat_by_the_lowest_three_branches_in_100_nm_grains": 68, "lattice_thermal_diffusivity_mm2_per_s": 0.4, "isochoric_heat_capacity_MJ_per_m3_K": 1.42, "heat_carriers": {"median_free_path_nm": 6.7, "median_speed_km_per_s": 1.5, "median_lifetime_ps": 3.9, "percent_of_heat_capacity_that_carries_half_the_heat": 1.4}, "frequency_below_which_heat_is_carried_cm-1": {"50%": 26, "90%": 72}, "percent_of_heat_by_frequency_cm-1": {"0 to 10": 9, "10 to 20": 33, "20 to 30": 16, "30 to 40": 12, "40 to 50": 7, "50 to 60": 6, "60 to 70": 5, "70 to 80": 4, "80 to 90": 2, "90 to 100": 1, "over 100": 5}, "percent_of_heat_by_branch": {"1": 25, "2": 30, "3": 16, "4": 5, "5": 3, "6": 3, "7 to 24": 18}, "modes_that_carry_the_most_heat": [{"branch": 2, "at": "q = (0, 1/11, 0)", "equivalent_wavevectors": 2, "frequency_cm-1": 8, "speed_km_per_s": 2.8, "lifetime_ps": 48, "percent_of_heat": 3.8}, {"branch": 3, "at": "q = (1/17, 0, 0)", "equivalent_wavevectors": 2, "frequency_cm-1": 15, "speed_km_per_s": 2.9, "lifetime_ps": 16, "percent_of_heat": 1.5}, {"branch": 3, "at": "q = (1/17, 1/11, 0)", "equivalent_wavevectors": 2, "frequency_cm-1": 16, "speed_km_per_s": 2.6, "lifetime_ps": 16, "percent_of_heat": 1.1}, {"branch": 2, "at": "q = (1/17, 1/11, 1/7)", "equivalent_wavevectors": 2, "frequency_cm-1": 13, "speed_km_per_s": 2.1, "lifetime_ps": 18, "percent_of_heat": 1.0}, {"branch": 3, "at": "q = (0, 1/11, 0)", "equivalent_wavevectors": 2, "frequency_cm-1": 13, "speed_km_per_s": 2.6, "lifetime_ps": 12, "percent_of_heat": 0.9}, {"branch": 1, "at": "q = (1/17, 0, 0)", "equivalent_wavevectors": 2, "frequency_cm-1": 4, "speed_km_per_s": 1.5, "lifetime_ps": 34, "percent_of_heat": 0.8}, {"branch": 3, "at": "q = (1/17, 1/11, 1/7)", "equivalent_wavevectors": 2, "frequency_cm-1": 18, "speed_km_per_s": 2.5, "lifetime_ps": 12, "percent_of_heat": 0.8}, {"branch": 3, "at": "q = (0, 0, 1/7)", "equivalent_wavevectors": 2, "frequency_cm-1": 18, "speed_km_per_s": 2.7, "lifetime_ps": 8.2, "percent_of_heat": 0.7}], "heat_capacity_weighted_anharmonic_linewidth_percent_of_frequency": 5.5, "that_linewidth_without_four_phonon_scattering_percent": 3.4, "cubic_forces_at_classical_thermal_displacements_percent_of_harmonic": 29, "four_phonon_percent_of_heat_carrying_phonons_scattering": 20, "tunnelling_percent_of_conductivity": 18}, "structure": {"cell": {"a": 4.08, "b": 6.962, "c": 8.953, "alpha": 69.69, "beta": 78.94, "gamma": 77.81}, "sites": [["In", "1a", 0, 0, 0], ["In", "1a", 0.4384, 0.7102, 0.3878], ["Se", "1a", 0.03, 0.6368, 0.2178], ["Se", "1a", 0.0359, 0.0206, 0.7051], ["Se", "1a", 0.2864, 0.4695, 0.6763], ["Se", "1a", 0.3289, 0.1021, 0.3473], ["Se", "1a", 0.3964, 0.2156, 0.0603], ["Se", "1a", 0.8138, 0.7211, 0.724]], "relaxed_in": "r²SCAN+rVV10", "starting_structure": "a calculated one from the Alexandria database"}, "ground_state": {"method": "r²SCAN+rVV10", "program": "dft", "energy_above_hull_meV_per_atom": 63, "magnetic_order": "none"}, "notes_on_the_results": {"notes": ["The direction of the lowest principal value lies 15° from b.", "The lowest value by direction isn't settled, since much of it is tunnelling between modes, which this method overestimates across weakly bound layers or chains. So only the highest counts as a value.", "The conductivity would be 28% higher without four-phonon scattering, and 6% lower in the relaxation-time approximation.", "Our own correction for the longest sound waves, which phono3py's mesh samples poorly, gives 7% of the conductivity.", "The grains' walls are taken to scatter every phonon. The conductivity in grains includes 0.10 W/(m K) of tunnelling, which was calculated again with the walls' scattering added to the modes' widths.", "Tunnelling isn't calculated again for the mean values without four-phonon scattering and with one isotope of each element, but is held at 0.10 W/(m K).", "By the fitted force constants, the lowest optical mode at Γ is 36 cm⁻¹, with 81% of its kinetic energy on Se (19% on Se6 and 18% on Se2) and 19% on In (17% on In2); and the lowest mode of the waves that double the cell, at q = (0, 1/2, 0), is 5 cm⁻¹, moving the atoms mostly along a, with 54% of its kinetic energy on Se (17% on Se1 and 14% on Se5) and 46% on In (26% on In2 and 19% on In1). Under 40 cm⁻¹ the fit can be off by tens of cm⁻¹, and can hide a weak instability. A mode can be low because its atoms are heavy, so these shares needn't show which atom is held most loosely.", "At 600 K its phonons are strongly damped. Heat then also shifts their frequencies, which is left out, and can change the value by a third or more.", "In its harmonic spectrum, by frozen waves, a mode at Γ or on the zone's boundary is too soft, beside the calculation's noise, to be sure of its frequency or that it's real.", "The remaining notes are on the crystal's structure and ground state.", "At its size, the gap in r²SCAN+rVV10 is typically 20 to 40% too narrow, by our tests, and can be under half the real one."]}, "run_times": {"this_property": ["Drawing of randomly displaced supercells: 2 s on 4 vCPUs (Intel Xeon).", "r²SCAN+rVV10 single point, 228 runs: from 9 s (24 atoms, 12 k-points) to 44 s (40 atoms, 24 k-points) on 16 vCPUs (AMD EPYC), summing to 58 min.", "r²SCAN+rVV10 single point, 72 runs (24 atoms): from 12 s (2×2×2 k-mesh) to 37 s (8 k-points) on 4 vCPUs, summing to 31 min.", "r²SCAN DFPT permittivity and Born charges with their ground state (8 atoms, 112 k-points, further k-points of its own for the field's response): 7 s on one H100 GPU.", "phono3py and FourPhonon, phonon Boltzmann transport with three-phonon scattering and randomly sampled four-phonon processes, after a fit of force constants to given forces (8 atoms, 1,309 three-phonon q-points): 11 min on 16 vCPUs (AMD EPYC).", "Together these used 21 vCPU-hours and 7 s of an H100."]}}